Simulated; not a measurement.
{"formula": "MgVTeO6", "space_group": "P-31c", "property": "Bader charges", "method": {"name": "r²SCAN, with Bader's analysis of the density", "program": "our DFT code", "known_error": "In our tests on over 100 crystals, our DFT code's and VASP's mean charges of an element differed by 0.01 e in the median, and by about 0.3 e at most, in perchlorates, where our DFT code's match a calculation with all the electrons."}, "notes": ["Sites are numbered by element in the order of the structure's list, and are given only where an element's atoms differ by 0.05 e or more.", "A range is over the atoms of one site, which the magnetic order or its distortion makes unlike.", "A Bader charge is not an oxidation state: in a salt it's usually smaller, and in an alloy it also counts how the atoms share the space.", "Our own script averages the atoms' charges, and gives any maximum of the density on a bond between two like atoms of a non-metal or metalloid to those atoms.", "The values leave out spin–orbit coupling.", "The remaining notes are on the crystal's structure and ground state.", "r²SCAN can choose the wrong magnetic order, or give one to a crystal that really has none."], "caution": "The crystal's structure or ground state is in some doubt; see the notes after the results.", "values": {"mean_charges_e": {"Mg": 1.79, "V": 2.2, "Te": 3.42, "O": -1.24}, "charges_of_unlike_sites_e": {"O": {"from": -1.27, "to": -1.22}}, "mean_basin_volumes_Å3": {"Mg": 5.1, "V": 6.8, "Te": 8.5, "O": 13.1}}, "structure": {"cell": {"a": 5.038, "c": 9.031}, "sites": [["Mg", "2b", 0, 0, 0], ["V", "2c", "1/3", "2/3", 0.25], ["Te", "2d", "2/3", "1/3", 0.25], ["O", "12i", 0.0006, 0.3556, 0.6347]], "relaxed_in": "r²SCAN", "starting_structure": "a calculated one from the Alexandria database"}, "ground_state": {"method": "r²SCAN", "program": "our DFT code", "energy_above_hull_meV_per_atom": 81, "magnetic_order": "ferromagnetic", "kind_of_order_is_decided_in_this_method": false}, "notes_on_the_results": {"notes": ["The remaining notes are on the crystal's structure and ground state.", "The magnetic order is undecided, since the lowest states are too close to rank with confidence.", "The gap depends on the order: in r²SCAN and on the same k-points, another state, with opposed spins and no net moment, has a gap that is 0.05 eV wider.", "A distortion to a lower symmetry strains the crystal by up to 2.0% and shifts atoms by up to 0.05 Å, which is averaged out in the structure that is given.", "Without a U, the gap in r²SCAN of a compound with moments on an open d shell can be several times too narrow."]}, "run_times": {"this_property": ["Our DFT code, r²SCAN single point with Bader charges (18 atoms, 180 k-points, spin-polarised): 28 s on 16 vCPUs (AMD EPYC)."]}}